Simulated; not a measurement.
{"formula": "Li3Cu2Ge2", "space_group": "R-3m", "property": "Bader charges", "method": {"name": "r²SCAN, with Bader's analysis of the density", "program": "our DFT code", "known_error": "In our tests on over 100 crystals, our DFT code's and VASP's mean charges of an element differed by 0.01 e in the median, and by about 0.3 e at most, in perchlorates, where our DFT code's match a calculation with all the electrons."}, "notes": ["A Bader charge is not an oxidation state: in a salt it's usually smaller, and in an alloy it also counts how the atoms share the space.", "Our own script averages the atoms' charges, and gives any maximum of the density on a bond between two like atoms of a non-metal or metalloid to those atoms.", "Electrons between the atoms, as in an electride, count as an atom's unless the density has a maximum there."], "values": {"mean_charges_e": {"Li": 0.85, "Cu": -0.45, "Ge": -0.83}, "mean_basin_volumes_Å3": {"Li": 3.4, "Cu": 17.5, "Ge": 24.6}}, "structure": {"cell": {"a": 4.171, "c": 18.777}, "sites": [["Li", "3a", 0, 0, 0], ["Li", "6c", 0, 0, 0.1404], ["Cu", "6c", 0, 0, 0.276], ["Ge", "6c", 0, 0, 0.415]], "relaxed_in": "r²SCAN", "starting_structure": "a calculated one from the Alexandria database"}, "ground_state": {"method": "r²SCAN", "program": "our DFT code", "energy_above_hull_meV_per_atom": 7, "magnetic_order": "none"}, "run_times": {"this_property": ["Our DFT code, r²SCAN single point with Bader charges (7 atoms, 1,323 k-points): 8 s on 4 vCPUs (AMD EPYC)."]}}